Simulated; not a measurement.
{"formula": "La6InSb", "space_group": "P4/mmm", "property": "optical response and colour of a metal", "method": {"name": "r²SCAN", "program": "dft", "known_error": "In our tests on 21 metals, its reflectance near 633 nm missed the measured one by 4 percentage points in the median, but by 19 to 28 in copper, TiN and AuAl₂, and in an earlier test by 38 in VN."}, "notes": ["The spectrum is that of independent particles, without local fields or spin–orbit coupling. The free electrons' damping isn't calculated, but taken as 0.1 eV. The transitions between bands are smeared by 0.1 eV, and their lifetimes, which would smooth peaks and dips, are left out.", "A reflectance is a flat surface's at normal incidence, and the colour is that of its mirror reflection in daylight. They and ε are means over polarisations. The film is free-standing and has that mean ε, and the sunlight is AM1.5G. The sphere is far smaller than the wavelength, and a value for a range is a mean over photon energy.", "These are the figures of the magnetic order that is given, and can change much with that order. The plasma energy and colour can be far off if the moments are false. r²SCAN misplaces the f levels of La, so the transitions from or to them are unreliable.", "The lowest plasmon is taken as the first energy at which ε₁ rises through zero with an ε₂ under 2, or under 5 if that zero is sharp. The strongest peak of energy loss can lie far higher. Over 8 eV ε₁ often grazes zero, so the plasmon can be many eV wide, and another zero could have counted. Its energy hasn't been tested against measurement.", "The remaining notes are on the crystal's structure and ground state.", "r²SCAN can give a metal moments that are too large, or that the real one lacks, and can choose the wrong order."], "structure": {"cell": {"a": 5.05, "c": 10.073}, "sites": [["La", "1a", 0, 0, 0], ["La", "1b", 0, 0, 0.5], ["La", "4i", 0, 0.5, 0.2531], ["In", "1c", 0.5, 0.5, 0], ["Sb", "1d", 0.5, 0.5, 0.5]], "relaxed_in": "r²SCAN", "starting_structure": "a calculated one from the Alexandria database"}, "values": {"unscreened_plasma_energy_of_free_electrons_eV": 3.44, "least_unscreened_plasma_energy_over_polarisations_eV": 3.28, "polarisation_of_plasmon_and_onset": "none, as they are those of the mean ε", "lowest_plasmon_eV": 9.95, "interband_onset_eV": null, "reflectance_percent": {"450 nm": 53, "550 nm": 63, "633 nm": 68, "650 nm": 69}, "permittivity_at_633_nm": {"ε1": -13, "ε2": 18}, "interband_ε2": {"0.5 eV": 65, "0.75 eV": 54, "1 eV": 50, "1.25 eV": 45, "1.5 eV": 30, "2 eV": 17, "3 eV": 9.9, "5 eV": 6.5}, "plasmonic_quality_−ε1/ε2_at_633_nm": 0.7, "colour_CIELAB": {"L*": 84, "a*": 1, "b*": 8, "C*": 9}, "sunlight_absorbed_by_an_opaque_piece_percent": 34, "daylight_through_a_10_nm_film_percent": 28, "width_of_hyperbolic_range_eV": 0.0, "absorption_of_a_small_sphere_in_water_um2_per_um3": {"400 to 700 nm": 21, "700 to 1350 nm": 3.7}, "mean_interband_ε2_from_800_to_2500_nm": 48}, "ground_state": {"method": "r²SCAN", "program": "dft", "energy_above_hull_meV_per_atom": 51, "magnetic_order": "ferromagnetic"}, "notes_on_the_results": {"notes": ["The free electrons' plasma energy is 3.44 eV (3.5 across c and 3.3 along c). With the transitions between bands, the lowest plasmon lies at 9.95 eV, where the mean ε₁ rises through zero and ε₂, with the free electrons' part, is 0.59.", "The mean ε₂ of the transitions between bands is already over 1 at 0.3 eV, the lowest energy that is looked at, so no onset is given. A clear window, in which it stays under 1 just above the plasmon, is looked for only where the plasmon lies under 5 eV.", "At 633 nm, depending on the polarisation, it reflects 69% across c and 67% along c, a contrast of 3 points by the unrounded values.", "The absorption of a small sphere of it in water has no strong, clear peak between 0.5 and 5 eV, but rises to 80 μm² per μm³ by 5 eV. The sphere's plasmon needs ε₁ near −3.5 and a small ε₂."]}, "run_times": {"this_property": ["r²SCAN single point with independent-particle optics (8 atoms, 392 k-points, 196-point k-mesh for the optics, 191 bands, k·p interpolation between the k-points, spin-polarised): 4.2 min on 4 vCPUs (AMD EPYC)."]}}